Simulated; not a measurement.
{"formula": "Ca2CoPt4Ge3", "space_group": "P-4m2", "property": "electric field gradients and quadrupole couplings", "method": {"name": "r²SCAN", "program": "dft", "known_error": "These runs use the DFT code's usual PAW data, as the ground state did."}, "notes": ["The gradients are for atoms at rest. Vzz is the tensor's principal value of largest size. A coupling is the size of eQVzz/h, for the isotope's tabulated quadrupole moment Q (Stone, IAEA, INDC(NDS)-0833, 2021). A site's number counts its element's sites in the structure's order.", "Spin–orbit coupling is left out, which can move the gradients at and beside Pt. In our tests it moved some heavy elements' by next to nothing, and Bi's in Bi₂Se₃ by over half.", "The gradients are those of the magnetic state, whose order, uneven filling of the orbitals or slight distortion can give a site a gradient or an asymmetry that the structure's symmetry forbids. Where it makes a site's atoms differ, the largest is given. An NQR line leaves out the hyperfine field of that order, which would split it.", "The remaining notes are on the crystal's structure and ground state.", "r²SCAN puts the magnetic metals Cr, Fe and Co too low in energy beside many of their compounds, so one that has been made can seem unstable, most of all where that element is among its competing phases.", "r²SCAN can give a metal moments that are too large, or that the real one lacks, and can choose the wrong order."], "caution": "Some of these results are doubtful; see the notes after them.", "values": {"sites": {"Ca": {"Vzz_1e21_V_per_m2": 0.99, "asymmetry": 0.36, "isotope": "43Ca", "quadrupole_coupling_size_MHz": 0.977, "highest_NQR_line_MHz": 0.207}, "Co": {"Vzz_1e21_V_per_m2": -1.3, "asymmetry": 0.0, "isotope": "59Co", "quadrupole_coupling_size_MHz": 13.2, "highest_NQR_line_MHz": 2.82}, "Pt1": {"Vzz_1e21_V_per_m2": -0.85, "asymmetry": 0.0, "Vzz_axis": "along c"}, "Pt2": {"Vzz_1e21_V_per_m2": -1.06, "asymmetry": 0.0, "Vzz_axis": "along c"}, "Pt3": {"Vzz_1e21_V_per_m2": 14.2, "asymmetry": 0.22, "Vzz_axis": "at right angles to c"}, "Ge1": {"Vzz_1e21_V_per_m2": -0.5, "asymmetry": 0.0, "isotope": "73Ge", "quadrupole_coupling_size_MHz": 2.39, "highest_NQR_line_MHz": 0.398}, "Ge2": {"Vzz_1e21_V_per_m2": -5.97, "asymmetry": 0.23, "isotope": "73Ge", "quadrupole_coupling_size_MHz": 28.3, "highest_NQR_line_MHz": 4.7}}}, "structure": {"cell": {"a": 4.157, "c": 10.542}, "sites": [["Ca", "2g", 0, 0.5, 0.2444], ["Co", "1a", 0, 0, 0], ["Pt", "1c", 0.5, 0.5, 0.5], ["Pt", "1d", 0, 0, 0.5], ["Pt", "2g", 0, 0.5, 0.8669], ["Ge", "1b", 0.5, 0.5, 0], ["Ge", "2g", 0, 0.5, 0.6379]], "relaxed_in": "r²SCAN", "starting_structure": "a calculated one from the Alexandria database"}, "ground_state": {"method": "r²SCAN", "program": "dft", "energy_above_hull_meV_per_atom": 44, "magnetic_order": "antiferromagnetic", "kind_of_order_is_decided_in_this_method": false}, "notes_on_the_results": {"notes": ["At Pt2, a coarser mesh of k-points changes the gradient by 11%.", "By Löwdin's projections in the DFT code, Pt1's d orbitals hold 8.99 electrons, and dxy + dx²−y² − (dxz + dyz)/2 − dz² is −0.07, with z along the axis of Vzz; Pt2's d orbitals hold 8.99 electrons, and dxy + dx²−y² − (dxz + dyz)/2 − dz² is −0.04, with z along the axis of Vzz; Pt3's d orbitals hold 9.04 electrons, and dxy + dx²−y² − (dxz + dyz)/2 − dz² is −0.09, with z along the axis of Vzz. These counts move charge from anions to cations, so they compare only between sites with like neighbours, and to about 0.03 electron. A positive imbalance makes Vzz more positive, but uneven p orbitals, which aren't counted, often outweigh it.", "The gradient at Pt1, Pt2 and Pt3 is what is left of large parts that cancel.", "At Ca, Co, Ge1 and Ge2, a coarser mesh of k-points may change the gradient by up to a quarter, or by 0.04 × 10²¹ V/m² where it is small.", "We haven't compared a gradient at Pt1, Pt2 and Pt3 with measurement, so the known error doesn't cover it.", "The remaining notes are on the crystal's structure and ground state.", "The magnetic order is undecided, since the lowest states are too close to rank with confidence."]}, "run_times": {"this_property": ["r²SCAN single point with electric field gradients (20 atoms, 484 k-points, spin-polarised): 6.1 min on 16 vCPUs (Intel Xeon).", "r²SCAN single point with electric field gradients on a coarser k-mesh as a check (20 atoms, 288 k-points, spin-polarised): 2.7 min on 16 vCPUs (Intel Xeon).", "r²SCAN single point (20 atoms, 288 k-points, spin-polarised): 79 s on 16 vCPUs (AMD EPYC).", "Together these used 2.7 vCPU-hours."]}}